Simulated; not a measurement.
{"formula": "LaPrZr2O7", "space_group": "Imma", "property": "band gap", "method": {"name": "HSE06, without phonons or spin–orbit coupling", "program": "our DFT code", "known_error": "In our tests on crystals other than halides to which it gave 4 to 6 eV, HSE06 missed 14 measured band gaps by 0.4 eV on average, nearly always too narrow, and 28 edges of absorption by as much, either way."}, "notes": ["Real 4f levels can lie within the gap, and absorb light below it.", "Coordinates of k are in the reciprocal axes of the conventional cell.", "The remaining notes are on the crystal's structure and ground state.", "Pr is calculated as trivalent, with its 4f electrons held in the core, so their moment and levels are left out. Its PAW file is pslibrary's, regenerated with an added f projector that was set by agreement with VASP.", "Pr's filled 4f level can really lie above the anions' bands, and narrow the gap greatly. Pr₂O₃'s measured optical gap is 3.9 eV (quoted by Boust et al., arXiv:2110.00400), while in our test HSE06 gave 5.3 with Pr's 4f shell frozen."], "values": {"band_gap_eV": 5.41, "gap_type": "indirect", "valence_top_at": "zone-boundary point k = (0, 0, 1)", "conduction_bottom_at": "Γ", "least_direct_gap_eV": 5.46, "least_direct_gap_at": "Γ"}, "structure": {"cell": {"a": 7.619, "b": 7.638, "c": 10.789}, "sites": [["La", "4c", 0.25, 0.25, 0.25], ["Pr", "4a", 0, 0, 0], ["Zr", "4b", 0, 0, 0.5], ["Zr", "4d", 0.25, 0.25, 0.75], ["O", "4e", 0, 0.25, 0.1247], ["O", "4e", 0, 0.25, 0.4184], ["O", "4e", 0, 0.25, 0.8329], ["O", "16j", 0.2079, 0.0433, 0.6246]], "relaxed_in": "r²SCAN", "starting_structure": "a guess, made by putting other elements into another crystal's structure, and relaxing or resizing it with learned potentials"}, "ground_state": {"method": "r²SCAN", "program": "our DFT code", "energy_above_hull_meV_per_atom": 0, "band_gap_eV": 4.38, "magnetic_order_without_4f_moments": "none"}, "run_times": {"this_property": ["Our DFT code, HSE06 single point with band energies (22 atoms, 16 k-points, bands at 3 k-points): 96 s on 16 vCPUs (Intel Xeon)."]}}